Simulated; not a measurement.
{"formula": "CaScGa3", "space_group": "Cmcm", "property": "relaxed structure and formation energy", "method": {"name": "r²SCAN", "program": "dft", "known_error": "On alloys and other crystals with few anions or none in our tests, it missed measured formation enthalpies by 0.05 eV per atom and volumes by 1.5% on average. Its competing phases and elements may have used any of our builds. Put on one zero, their energies agreed within 0.13 meV per atom in nine of ten, but about one magnetic run in fifty ended in another state."}, "notes": ["A learned potential took the relaxation's first steps, and DFT finished it. No distortion of lower symmetry was looked for, except any that an order of spins or orbitals brings, so the crystal may be unstable against one.", "The hull is built from a list of measured and predicted phases of these elements, in the same method. Most of those were relaxed by a learned potential and then loosely by DFT, which in a few left the potential's cell as it was.", "In our tests the cohesive energies of 22 transition metals missed by 0.4 eV per atom on average, and a compound carries its elements' errors in proportion.", "The states at the Fermi level are averaged over about 0.1 eV.", "A label such as Ga1 counts that element's sites, in the structure's order.", "The formation energy is relative to fcc Ca, hcp Sc (ferromagnetic in r²SCAN, unlike the real metal; the moments lower that metal by about 40 meV per Sc atom) and α-Ga.", "Our list of phases has no other structure of this formula, so none was compared."], "values": {"formation_energy_eV_per_atom": -0.579, "energy_above_hull_meV_per_atom": 55, "cohesive_energy_eV_per_atom": 3.51, "band_gap_eV": 0.0, "states_at_fermi_level_per_eV_per_atom": 0.54, "unenhanced_sommerfeld_coefficient_mJ_per_K2_per_mol_of_atoms": 1.28, "density_g_per_cm3": 4.62, "volume_Å3_per_atom": 21.14, "magnetic_order": "none", "dimensions_of_bonding": 3, "is_polar": false, "nearest_neighbours_Å": {"Ga–Ga": 2.44, "Sc–Ga": 2.81, "Ca–Ga": 3.13}, "neighbours": {"Ca": "12 Ga at 3.13 to 3.33 Å", "Sc": "7 Ga (1 at 2.81, 2 at 2.89 and 4 at 2.96 Å) and 4 Sc at 3.63 Å", "Ga1": "3 Ga (1 at 2.51 and 2 at 2.54 Å), 2 Sc at 2.89 Å and 4 Ca at 3.13 Å", "Ga2": "3 Ga (2 at 2.44 and 1 at 2.51 Å) and 6 Ca (4 at 3.18 and 2 at 3.27 Å)", "Ga3": "2 Ga at 2.54 Å (110° apart), 5 Sc (1 at 2.81 and 4 at 2.96 Å) and 2 Ca at 3.33 Å"}, "shortest_distances_of_other_pairs_Å": {"Ca–Sc": 3.88}, "lowest_mixture_of_other_formulas": [{"formula": "CaGa2", "space_group": "P6_3/mmc", "share_of_atoms": 0.6, "formation_energy_eV_per_atom": -0.601, "structure_is_from": "the Materials Project"}, {"formula": "ScGa", "space_group": "Cmcm", "share_of_atoms": 0.4, "formation_energy_eV_per_atom": -0.683, "structure_is_from": "the Materials Project"}], "energy_above_that_mixture_meV_per_atom": 55}, "structure": {"cell": {"a": 4.013, "b": 25.284, "c": 4.167}, "sites": [["Ca", "4c", 0, 0.0771, 0.25], ["Sc", "4c", 0, 0.7933, 0.25], ["Ga", "4c", 0, 0.3755, 0.25], ["Ga", "4c", 0, 0.4749, 0.25], ["Ga", "4c", 0, 0.6821, 0.25]], "relaxed_in": "r²SCAN", "before_relaxation": {"source": "a calculated one from the Alexandria database", "space_group": "Cmcm", "cell": {"a": 3.622, "b": 26.414, "c": 4.349}, "sites": [["Ca", "4c", 0, 0.0768, 0.25], ["Sc", "4c", 0, 0.7893, 0.25], ["Ga", "4c", 0, 0.3754, 0.25], ["Ga", "4c", 0, 0.4752, 0.25], ["Ga", "4c", 0, 0.682, 0.25]]}}, "notes_on_the_results": {"notes": ["Without a learned potential's first steps, DFT ends in a similar structure, which isn't clearly lower.", "No lower state came from starting with parallel or opposed spins."]}, "run_times": {"relaxation_and_ground_state": ["The learned potential PET-MAD, first guess at the structure, which DFT may not use (10 atoms): 15 s on 4 vCPUs (AMD EPYC).", "r²SCAN single point, 12 runs (10 atoms): from 13 s (243 k-points, light settings) to 60 s (243 k-points, spin-polarised, light settings) on 4 vCPUs (AMD EPYC), summing to 4.7 min.", "r²SCAN single point, 15 runs: from 10 s (10 atoms, 243 k-points, spin-polarised, light settings) to 35 s (20 atoms, 144 k-points, spin-polarised, light settings) on 16 vCPUs (AMD EPYC), summing to 4.5 min.", "r²SCAN relaxation, 4 runs (10 atoms): from 12 s (243 k-points, 6 steps) to 26 s (480 k-points, 9 steps) on 16 vCPUs (AMD EPYC), summing to 86 s.", "r²SCAN single point with band energies (10 atoms, 200 k-points, bands at 179 k-points): 13 s on 16 vCPUs (AMD EPYC).", "Together these used 2.0 vCPU-hours."]}}